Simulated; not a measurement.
{"formula": "Cd4Al6PoO12", "space_group": "I-43m", "property": "refractive index and optical absorption", "method": {"name": "r²SCAN with spin–orbit coupling, by independent particles, with the shift that would give HSE06's gap without the coupling, and without excitons, local fields or phonons", "program": "dft", "known_error": "In our tests it missed 15 measured gaps of compounds of Tl, Pb or Bi by 0.4 eV on average, mostly too low, and eight refractive indices were 4% too high."}, "notes": ["Each transition is smeared by 0.1 eV, which limits how well an onset is placed.", "The remaining notes are on the crystal's structure and ground state.", "Nearly all the compounds of Po from which the hull is built are copies of like elements' compounds, so a missing competing phase is likelier than usual.", "Without spin–orbit coupling, the gap in r²SCAN of a compound of Pb, Bi or Po can be far wider than the real one, as it is in PbTe and Bi₂Te₃.", "With spin–orbit coupling a gap in r²SCAN is usually too narrow, so it needn't be nearer the real one than the gap without."], "values": {"refractive_index_at_long_wavelengths": 1.86, "electronic_permittivity": 3.45, "refractive_index_at_589_nm": 1.93, "abbe_number": 13, "onset_of_direct_absorption_at_1_per_μm_eV": 2.95, "onset_above_band_gap_eV": 0.01, "onset_of_direct_absorption_at_10_per_μm_eV": 3.83, "direct_absorption_at_589_nm_per_μm": 0, "efficiency_of_an_ideal_solar_cell_0.5_μm_thick_by_direct_absorption_percent": 5.0}, "structure": {"cell": {"a": 9.012}, "sites": [["Cd", "8c", 0.184, 0.184, 0.184], ["Al", "12d", 0.25, 0.5, 0], ["Po", "2a", 0, 0, 0], ["O", "24g", 0.1444, 0.1444, 0.423]], "relaxed_in": "r²SCAN", "starting_structure": "a guess, made by putting other elements into another crystal's structure, with its cell estimated from like compounds, by learned potentials and a fit to DFT's volumes"}, "ground_state": {"method": "r²SCAN", "program": "dft", "energy_above_hull_meV_per_atom": 0, "magnetic_order": "none"}, "notes_on_the_results": {"notes": ["Every transition is moved up by 0.66 eV, which without the coupling would make the least direct gap 3.34 eV, as in HSE06. The coupling narrows r²SCAN's least direct gap by 0.40 eV, to 2.29 eV, which the shift makes 2.94 eV. It narrows r²SCAN's band gap by 0.39 eV, and the same change turns the 3.32 eV in HSE06 into 2.94 eV.", "Up to 10 eV, the mean ε₂, smoothed by 0.1 eV, has peaks of 2.3 at 4.4 eV, 4.1 at 5.4 eV, 3.8 at 7.4 eV and 2.1 at 8.8 eV.", "Sunlight (AM1.5G) offers 2.2 mA/cm² above the band gap of 2.94 eV, of which a film 500 nm thick on a mirror, with no reflection at its front, absorbs 2.1. With only the radiative loss of a perfect absorber with that gap, a film's efficiency would be 5.0%.", "Without the coupling, by the same functional and shift, absorption would reach 1 per μm at 3.34 eV, which is 0.02 eV above its band gap of 3.32 eV; the index at 589 nm would be 1.91; the Abbe number would be 16.4; a film's efficiency would be 1.9%."]}, "run_times": {"this_property": ["HSE06 single point with band energies (23 atoms, 3×3×3 k-mesh, bands at 4 k-points): 68 s on 16 vCPUs (Intel Xeon).", "r²SCAN+SOC single point with band energies (23 atoms, 3×3×3 k-mesh, with a search for the band edges over many further k-points): 4.2 min on 16 vCPUs (Intel Xeon).", "r²SCAN+SOC single point with independent-particle optics (23 atoms, 4×4×4 k-mesh, 20×20×20 k-mesh for the optics, 152 empty bands): 62 min on 32 vCPUs (Intel Xeon).", "r²SCAN single point with independent-particle optics (23 atoms, 4×4×4 k-mesh, 20×20×20 k-mesh for the optics, 76 empty bands): 9.1 min on 16 vCPUs (Intel Xeon).", "r²SCAN single point with independent-particle optics (23 atoms, 4×4×4 k-mesh, 76 empty bands, k·p interpolation between the k-points): 5.0 min on 4 vCPUs (Intel Xeon).", "Together these used 37 vCPU-hours."]}}